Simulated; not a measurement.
{"formula": "KSbSeS", "space_group": "P-1", "property": "phonon spectrum", "method": {"name": "harmonic phonons by finite displacements in r²SCAN+rVV10", "program": "The DFT code for the forces and phonopy 4.13 for the interpolation, with our own scripts for the force constants and sums", "known_error": "In our tests of r²SCAN on insulators without moments, the highest optical frequency at Γ, without any longitudinal shift, was typically 1.3% from the measured one (91 crystals) and the entropy at 298 K 1.2% (62), with nine in ten within about 6 and 4%, but one soft polar mode was 30% too low."}, "notes": ["The force constants are from frozen waves at 8 distinct wavevectors, on a superlattice that is at least 12 Å across.", "The LO–TO splitting is from Born charges and ε∞ found by perturbation theory with r²SCAN.", "The optical frequencies at Γ are without the shift of the longitudinal modes.", "The sums over the modes are given whether or not the crystal survives to each temperature, and leave out anharmonicity and thermal expansion.", "An instability between the calculated wavevectors could be missed, as could a weak one to a uniform strain.", "The Debye temperature is that of a Debye spectrum with the same mean frequency, and can lie far from the usual one, which rests on the sound waves.", "A negative frequency is an imaginary one.", "Wavevectors q are in the reciprocal axes of the conventional cell.", "The values leave out spin–orbit coupling.", "The remaining notes are on the crystal's structure and ground state.", "The gap in r²SCAN+rVV10 is typically 20 to 30% too narrow, by our tests."], "caution": "Some of these results are doubtful; see the notes after them.", "values": {"has_imaginary_modes": false, "highest_frequency_cm-1": 343, "optical_frequencies_at_gamma_cm-1": [45, 48, 49, 67, 93, 97, 104, 104, 110, 111, 135, 153, 157, 175, 189, 191, 203, 213, 221, 315, 319], "highest_longitudinal_frequency_at_gamma_cm-1": 341, "frequencies_at_zone_boundary_cm-1": {"q = (1/2, 1/2, 0)": [20, 31, 46, 52, 84, 85, 93, 98, 102, 107, 119, 127, 129, 135, 141, 141, 167, 171, 187, 210, 215, 232, 323, 325], "q = (0, 1/2, 1/2)": [21, 44, 45, 45, 72, 79, 93, 94, 98, 103, 110, 113, 120, 134, 139, 153, 187, 189, 205, 206, 211, 215, 327, 341], "q = (0, 0, 1/2)": [23, 28, 41, 44, 50, 57, 71, 75, 100, 101, 117, 120, 125, 149, 153, 158, 187, 190, 205, 205, 217, 223, 316, 327], "q = (0, 1/2, 0)": [23, 29, 48, 48, 51, 81, 82, 94, 104, 105, 106, 114, 124, 130, 132, 148, 180, 185, 195, 203, 214, 224, 327, 329], "q = (1/2, 0, 1/2)": [26, 41, 49, 50, 63, 66, 95, 96, 100, 103, 114, 120, 137, 144, 152, 154, 171, 178, 208, 210, 221, 228, 316, 321], "q = (1/2, 0, 0)": [27, 33, 42, 48, 52, 71, 86, 96, 100, 106, 112, 125, 131, 142, 150, 150, 172, 175, 187, 212, 215, 241, 314, 316], "q = (1/2, 1/2, 1/2)": [44, 48, 49, 51, 82, 87, 94, 96, 101, 109, 123, 127, 129, 134, 142, 152, 168, 174, 204, 209, 215, 225, 323, 332]}, "dispersion_cm-1": {"(ζ, 0, 0)": {"ζ = 0": [0, 0, 0, 46, 48, 51, 67, 93, 98, 104, 104, 111, 116, 135, 154, 157, 175, 189, 193, 203, 213, 242, 315, 319], "ζ = 1/8*": [6, 14, 21, 46, 49, 53, 72, 93, 99, 103, 104, 112, 119, 135, 154, 156, 176, 187, 192, 205, 213, 242, 315, 318], "ζ = 1/4*": [15, 25, 35, 46, 51, 60, 82, 93, 101, 102, 105, 115, 125, 134, 153, 156, 176, 182, 189, 208, 213, 241, 315, 318], "ζ = 3/8*": [24, 31, 42, 47, 51, 67, 86, 94, 101, 104, 110, 121, 129, 138, 151, 154, 173, 178, 187, 212, 214, 241, 315, 317], "ζ = 1/2": [27, 33, 42, 48, 52, 71, 86, 96, 100, 106, 112, 125, 131, 142, 150, 150, 172, 175, 187, 212, 215, 241, 314, 316]}, "(0, ζ, 0)": {"ζ = 0": [0, 0, 0, 46, 48, 51, 67, 93, 98, 104, 104, 111, 115, 135, 157, 160, 177, 189, 194, 203, 213, 226, 319, 329], "ζ = 1/8*": [6, 13, 20, 47, 51, 56, 66, 93, 98, 102, 108, 109, 115, 134, 154, 159, 177, 188, 194, 203, 213, 225, 320, 329], "ζ = 1/4*": [14, 23, 34, 47, 55, 66, 70, 93, 99, 103, 107, 114, 116, 132, 148, 156, 179, 187, 195, 203, 213, 225, 322, 330], "ζ = 3/8*": [20, 27, 43, 48, 54, 75, 80, 95, 99, 104, 107, 115, 120, 130, 139, 151, 180, 186, 195, 203, 213, 225, 325, 330], "ζ = 1/2": [23, 29, 48, 48, 51, 81, 82, 94, 104, 105, 106, 114, 124, 130, 132, 148, 180, 185, 195, 203, 214, 224, 327, 329]}, "(0, 0, ζ)": {"ζ = 0": [0, 0, 0, 46, 48, 51, 67, 93, 99, 104, 107, 111, 135, 151, 154, 157, 189, 190, 203, 211, 213, 245, 319, 320], "ζ = 1/8*": [-2, 13, 26, 46, 49, 51, 68, 90, 99, 102, 107, 113, 131, 151, 153, 158, 189, 190, 204, 207, 217, 243, 317, 322], "ζ = 1/4*": [12, 24, 39, 47, 50, 54, 72, 85, 97, 101, 106, 118, 125, 150, 153, 159, 188, 190, 204, 205, 219, 237, 316, 325], "ζ = 3/8*": [21, 27, 41, 44, 50, 57, 72, 79, 100, 102, 107, 122, 125, 149, 153, 159, 187, 190, 204, 205, 218, 228, 316, 326], "ζ = 1/2": [23, 28, 41, 44, 50, 57, 71, 75, 100, 101, 117, 120, 125, 149, 153, 158, 187, 190, 205, 205, 217, 223, 316, 327]}}, "density_of_states": {"bin_width_cm-1": 20, "percent_of_modes": [1, 7, 11, 6, 10, 12, 11, 9, 4, 7, 10, 4, 0, 0, 0, 2, 6, 0]}, "mean_frequency_cm-1": 138, "mean_frequency_by_element_cm-1": {"K": 117, "Sb": 109, "Se": 120, "S": 208}, "debye_temperature_of_the_mean_frequency_K": 266, "widest_gap_cm-1": 67, "branch_groups": [{"branches": 22, "range_cm-1": [0, 247], "kinetic_energy_percent": {"K": 27, "Se": 27, "Sb": 26, "S": 20}}, {"branches": 2, "range_cm-1": [314, 343], "kinetic_energy_percent": {"S": 81, "Sb": 18}}], "zero_point_energy_meV_per_atom": 25.8, "vibrational_free_energy_meV_per_atom": {"50 K": 24, "100 K": 18, "200 K": -7, "298 K": -44, "600 K": -200, "1000 K": -467}, "vibrational_entropy_J_per_K_mol_atoms": {"50 K": 7.1, "100 K": 17.0, "200 K": 31.2, "298 K": 40.5, "600 K": 57.5, "1000 K": 70.1}, "isochoric_heat_capacity_J_per_K_mol_atoms": {"50 K": 10.4, "100 K": 17.8, "200 K": 22.5, "298 K": 23.8, "600 K": 24.6, "1000 K": 24.8}, "isochoric_specific_heat_at_298_K_J_per_g_K": 0.35, "mean_on_site_force_constant_N_per_m": {"K": 35, "Sb": 134, "Se": 84, "S": 95}, "rms_displacement_along_one_axis_at_298_K_Å": null, "rms_displacement_along_one_axis_at_0_K_Å": null, "rms_displacement_by_axis_at_298_K_Å": null}, "structure": {"cell": {"a": 6.284, "b": 6.502, "c": 7.036, "alpha": 113.87, "beta": 109.34, "gamma": 91.69}, "sites": [["K", "2i", 0.1473, 0.3618, 0.257], ["Sb", "2i", 0.4114, 0.0974, 0.7657], ["Se", "2i", 0.1994, 0.8737, 0.2813], ["S", "2i", 0.3668, 0.7281, 0.7743]], "relaxed_in": "r²SCAN+rVV10", "starting_structure": "a calculated one, made by putting other elements into a structure from the Materials Project or the Crystallography Open Database and relaxing it with the learned potential PET-OMat"}, "ground_state": {"method": "r²SCAN+rVV10", "program": "dft", "energy_above_hull_meV_per_atom": 3, "magnetic_order": "none"}, "notes_on_the_results": {"notes": ["No mode is imaginary at the wavevectors that were calculated. Between them the interpolation dips to 4i cm⁻¹ in a few modes, which is probably its own error.", "The zone's boundary is listed only where a wave doubles the cell. The softest mode there has 41% of its kinetic energy on Sb, 34% on Se, 13% on S and 12% on K.", "The displacements are unsettled and may be far off, and the sums at 50 to 200 K are less sure than the rest, since they rest on the longest waves, which the interpolation makes too soft.", "The dispersion's lines are in the reciprocal axes of the conventional cell, and run from Γ up to the wave that doubles the primitive cell. A point with * is interpolated, which is least sure for the lowest branches, and can make a real mode imaginary. At ζ = 0 the longitudinal modes have their shift for that direction. Here the interpolation may well make the lowest modes too soft."]}, "run_times": {"this_property": ["r²SCAN+rVV10 single point, 109 runs: from 11 s (8 atoms, 144 k-points) to 76 s (16 atoms, 72 k-points) on 16 vCPUs (Intel Xeon), summing to 44 min.", "r²SCAN DFPT permittivity and Born charges with their ground state (8 atoms, 64 k-points, further k-points of its own for the field's response): 71 s on 16 vCPUs (Intel Xeon).", "phonopy, phonon spectrum and thermal properties from given force constants (8 atoms): 4 s on 4 vCPUs (AMD EPYC).", "phonopy, phonon density of states from given force constants (8 atoms): 2 s on 4 vCPUs (AMD EPYC).", "phonopy, phonon dispersion from given force constants (8 atoms): 2 s on 4 vCPUs (AMD EPYC).", "Together these used 12 vCPU-hours."]}}